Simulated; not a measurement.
{"formula": "KTbGeS4", "space_group": "P2_1", "property": "orbital make-up of the electronic states", "method": {"name": "r²SCAN+rVV10, with Löwdin's projections of the states", "program": "our DFT code", "known_error": "In our tests on 61 crystals, our DFT code and VASP agreed within 0.05 eV on a centre and 1 point on a share nine times in ten, but another choice of orbitals often changes a share by 10 to 60% of itself, and typically moves a centre by 0.1 eV, or by 0.3 for an early metal's d and 0.7 for a metal's p."}, "notes": ["Our DFT code projects the states on free atoms' orbitals, made orthogonal by Löwdin's method, and our own script averages over energy, so counts and shares are approximate.", "A shell's centre is the mean energy of the middle 80% of its filled states, over all its element's atoms, and its marks are the means around their 10% and 90% points. Its count includes its share of the bonds, so a formally empty shell has one too.", "Energies are from the valence-band top, and states are counted down to −17 eV. A shell may have gaps between its marks, so its centre is a mean and needn't be a level. Weight in a distant band can pull a mark far out, and the centre too.", "The shares of the highest filled and the lowest empty state are means over any states that are degenerate with them. Those within 0.3 eV can differ, since a flatter band nearby can outweigh that state.", "The rest of the states lies in shells that aren't named, such as most elements' outer s, or in no orbital, as between the atoms. Most metals' empty p shells aren't projected on, so their neighbours' counts and shares take in part of that weight.", "The d shell of Tb is wide enough to take in part of the neighbours' states, so its weight in the filled states can be too high.", "The remaining notes are on the crystal's structure and ground state.", "Tb is calculated as trivalent, with its 4f electrons held in the core, so their moment and levels are left out. Its PAW file is pslibrary's, regenerated with an added f projector that was set by agreement with VASP.", "The gap in r²SCAN+rVV10 is usually too narrow, but the 4f levels that are left out, above all Pr's and Tb's, can really lie inside a wide gap, and make the real one narrower still."], "values": {"filled_shells": {"K 3p": {"electrons_per_atom": 6.0, "centre_eV": -12.79, "lower_mark_eV": -12.9, "upper_mark_eV": -12.5}, "Tb 5d": {"electrons_per_atom": 1.7, "centre_eV": null, "lower_mark_eV": null, "upper_mark_eV": -0.8}, "Ge 4s": {"electrons_per_atom": 1.1, "centre_eV": -9.82, "lower_mark_eV": -13.8, "upper_mark_eV": -6.4}, "Ge 4p": {"electrons_per_atom": 2.2, "centre_eV": null, "lower_mark_eV": null, "upper_mark_eV": -2.6}, "S 3p": {"electrons_per_atom": 4.7, "centre_eV": -1.81, "lower_mark_eV": -4.3, "upper_mark_eV": -0.5}}, "shares_within_0.3_eV_of_the_valence_band_top_percent": {"S 3p": 95, "Tb 5d": 3, "the rest": 2}, "shares_within_0.3_eV_of_the_conduction_band_bottom_percent": {"Tb 5d": 43, "Ge 4s": 23, "S 3p": 23, "Ge 4p": 2, "the rest": 9}, "shares_of_the_highest_filled_state_percent": {"S 3p": 94, "Tb 5d": 4, "the rest": 2}, "shares_of_the_lowest_empty_state_percent": {"Tb 5d": 44, "S 3p": 24, "Ge 4s": 20, "Ge 4p": 2, "the rest": 10}}, "structure": {"cell": {"a": 6.466, "b": 6.64, "c": 8.518, "beta": 107.81}, "sites": [["K", "2a", 0.2389, 0, 0.4374], ["Tb", "2a", 0.2707, 0.0145, 0.9478], ["Ge", "2a", 0.2782, 0.4805, 0.1781], ["S", "2a", 0.0682, 0.4172, 0.9247], ["S", "2a", 0.0769, 0.478, 0.3415], ["S", "2a", 0.4714, 0.7413, 0.7767], ["S", "2a", 0.4854, 0.7517, 0.2067]], "relaxed_in": "r²SCAN+rVV10", "starting_structure": "a measured one from the Crystallography Open Database"}, "ground_state": {"method": "r²SCAN+rVV10", "program": "our DFT code", "energy_above_hull_meV_per_atom": 0, "magnetic_order_without_4f_moments": "none"}, "notes_on_the_results": {"notes": ["Part of Tb 5d lies far down, among the s bands, which pull its lower mark down to −11.8 eV, and can pull its centre too, which comes out at −3.24 eV, so neither is given as a value.", "Part of Ge 4p lies far down, among the s bands, which pull its lower mark down to −12.0 eV, and can pull its centre too, which comes out at −6.15 eV, so neither is given as a value.", "The highest energy at which K 3p holds most of the states is −12.68 eV, and the next band begins 0.50 eV above that."]}, "run_times": {"this_property": ["Our DFT code, r²SCAN+rVV10 single point with density of states (14 atoms, 48 k-points, 567-point k-mesh for the density of states): 47 s on 16 vCPUs (AMD EPYC)."]}}